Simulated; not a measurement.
{"formula": "Ga0.633Ir0.367As", "space_group": "F-43m", "property": "random alloy", "of": {"alloy": "Ga1-xIrxAs", "x": 0.367}, "method": {"name": "r²SCAN on a special quasirandom cell of 60 atoms, at 0 K and without the entropy of mixing", "program": "The DFT code, and icet 4.0 for the arrangement", "known_error": "We have no test on such alloys, and in our tests on eight alloys of two metals, the mixing energy missed the measured or fitted one by 17 meV per atom on average, and by 48 in Cu–Au."}, "notes": ["The distances are means over each shared site's 4 nearest atoms."], "caution": "Some of these results are doubtful; see the notes after them.", "structure": {"cell": {"a": 5.594}, "sites": [[{"Ga": 0.633, "Ir": 0.367}, "4a", 0, 0, 0], ["As", "4c", 0.25, 0.25, 0.25]], "relaxed_in": "r²SCAN", "starting_structure": "one between the relaxed GaAs and IrAs, both begun in the structure of GaAs, which is a measured one from the Crystallography Open Database"}, "values": {"mixing_energy_meV_per_atom": 115.6, "interaction_parameter_eV_per_shared_site": 0.995, "formation_energy_eV_per_atom": -0.185, "density_g_per_cm3": 7.2, "volume_Å3_per_atom": 21.85, "volume_above_vegards_law_percent": 0.0, "mean_nearest_neighbour_distances_Å": {"Ga–As": 2.46, "Ir–As": 2.38}}, "ground_state": {"method": "r²SCAN", "program": "dft", "energy_above_hull_meV_per_atom": 317}, "notes_on_the_results": {"notes": ["The cell has no gap in r²SCAN, so HSE06 wasn't run.", "By a learned potential, IrAs would distort in this structure and gain 109 meV per atom. Its energy and volume leave that out, while the alloy's cell was free to distort, so the mixing energy may be too low, and the departure from Vegard's law may be the distortion's.", "Among measured and predicted phases the hull is of GaAs (F-43m), IrAs2 (P2_1/c) and Ir3Ga5 (P-4n2), and lies 201 meV per atom below the end members in this structure, from which the mixing energy is taken.", "The mixing energy takes the end members on the cell's own k-points, and would be 115.1 meV per atom with them on their usual meshes. In our tests on small cells of metals, the k-points left errors of up to 4 meV per atom in the mixing energy.", "Neither end member was found to have moments, and the cell was calculated without spin. Another cell, which was started with parallel spins on Ir, gave a mixing energy of 115.6 meV per atom, at x = 0.367.", "The structure is the supercell's average, in GaAs's symmetry, and the atoms lie up to 0.43 Å from its sites. A learned potential took the relaxation's first steps, and DFT finished it.", "The formation energy is relative to α-Ga, fcc Ir and black As (not its usual form)."]}, "run_times": {"this_property": ["r²SCAN single point, 2 runs (2 atoms): 4 s (9×9×9 k-mesh) and 11 s (6×6×6 k-mesh, spin-polarised) on 4 vCPUs (Intel Xeon).", "r²SCAN relaxation (2 atoms, 7×7×7 k-mesh, 4 steps): 10 s on 4 vCPUs (Intel Xeon).", "r²SCAN single point with band energies, 2 runs (2 atoms, 8×8×8 k-mesh): 6 s (bands at 2 k-points) and 14 s (bands at 96 k-points) on 4 vCPUs (Intel Xeon).", "The learned potential PET-MAD, first guess at the structure, which DFT may not use (2 atoms): 9 s on 4 vCPUs (AMD EPYC).", "r²SCAN single point, 7 runs (2 atoms): from 5 s (11×11×11 k-mesh, light settings) to 42 s (2,400 k-points) on 4 vCPUs, summing to 1.8 min.", "r²SCAN single point, 2 runs (60 atoms, 80 k-points): 3.0 to 3.2 min each on 16 vCPUs (AMD EPYC).", "r²SCAN relaxation, 4 runs (2 atoms): from 5 s (1,024 k-points, 2 steps) to 14 s (17×17×17 k-mesh, 3 steps) on 4 vCPUs (AMD EPYC), summing to 35 s.", "r²SCAN relaxation, 3 runs (60 atoms, 36 k-points, 7 steps): from 5.3 min to 9.0 min (spin-polarised) on 16 vCPUs (AMD EPYC), summing to 23 min.", "r²SCAN single point with band energies (2 atoms, 10×10×10 k-mesh, bands at 177 k-points): 8 s on 4 vCPUs (AMD EPYC).", "The learned potential PET-OMat, relaxations of the shaken end members, with the choice of their supercell (60 atoms): 74 s on 4 vCPUs (AMD EPYC).", "icet and the learned potential PET-OMat, search for a special quasirandom structure, and its relaxation to start DFT from (60 atoms): 68 s on 4 vCPUs (AMD EPYC).", "r²SCAN relaxation, unconverged, 2 runs (60 atoms, 36 k-points): 7.3 min (7 steps) and 15 min (spin-polarised, 6 steps) on 16 vCPUs (AMD EPYC).", "Together these used 14 vCPU-hours.", "Its runs, timed or not, include those on its pure end members."]}}